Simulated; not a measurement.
{"fragment": "H", "formula": "H", "covered_by": "Me-amd*, 5 in the cell, or 2.5 a nm²", "abbreviations": {"Me-amd": "N,N'-dimethylacetamidinate, C4H9N2"}, "face": "Al₃Sc(111)", "about": "Part of a network of reactions for the thermal atomic layer deposition of Al3Sc on itself. The slab was cut from the crystal at rev-vdW-DF2's lattice (a = 4.094 Å), and is 7.3 Å thick, with its lowest 50% of atoms held and Al and Sc outermost. In rev-vdW-DF2 it had the lowest surface energy of 9 endings of 5 low-index faces that aren't polar, each in its smallest cell, at chemical potentials midway between those of the film's equilibria with its two neighbouring solids. In rev-vdW-DF2's tests of this slab with Cl, CO and an adatom, a finer k-mesh than the energies' moved an energy of adsorption by up to 0.03 eV (2.3%), a wider cell (where the site was the same) by 0.04 eV (2.8%), and more held layers by 0.11 eV (7.6%), where the percentages are of those energies' mean size.", "method": "Plane-wave PAW DFT in our DFT code. rev-vdW-DF2 made the structures and vibrations, from starts that learned potentials proposed, and r²SCAN+rVV10, optB88-vdW and RPBE are single points on those structures. optB88-vdW is close kin to rev-vdW-DF2, so their agreement shows little. RPBE has no dispersion, so it binds large fragments too weakly, to the slab and to each other. A star marks what is adsorbed. Energies are electronic, with no zero-point energy unless they say so. PET-MAD ran with D3 dispersion. The slab is Al84Sc28, with its lowest 56 atoms held, in a cell of 2.03 nm² by 25 Å, with a dipole correction. Its k-mesh is 2×2 shifted for structures and 2×2 shifted for energies, which are extrapolated from a Gaussian smearing of 0.2 eV. Each energy had a search for lower electronic states. rev-vdW-DF2's also tested for a magnet, and the other methods have spin only where it found one. In a bond or a structure the slab's atoms are marked (s) and the layer's (l), and z is from the slab's highest atom under the layer alone. Atoms count as bonded within 1.22 times the sum of their covalent radii plus 0.1 Å, and hollows of different stacking aren't told apart. Wavenumbers are with the slab held still, so by the reduced mass the stretch of a bond to one of its atoms is too low, by up to about half where that atom is much the lighter. The layer is held still too, so the stretch of a heavy atom's bond to one of its light atoms can be several times too low. The layer's copies are spectators, and whatever the equation names is added to them. Every structure has that same count, which stay whole on the slab but are arranged anew, and its energy is taken against the layer alone, as its own search arranged it, which needn't be the lowest way. What is added can squeeze the spectators into the rest of a small cell, which can cost more than on a wide face at this coverage. Only a metal atom that is added, bare or in a complex, may bond to spectators, and not if one of its ligands is their like. Any other bond to one counts as another species, and so as another step. Whether such a layer would form, or last at a process's temperature, isn't tested here.", "the_layer_alone_in_rev-vdW-DF2": {"copies_by_their_bonds": {"N to 1 Al; N to 1 Sc": 2, "C to 1 Al and 1 Sc; N to 1 Al and 1 Sc (×2)": 2, "C to 1 Sc; N to 1 Al and 1 Sc (×2)": 1}}, "known_errors": ["Against 9 binding energies of H, O and small molecules on Ru, Rh and Ir, derived from measurements, the mean absolute error was 0.33 eV (29% of the mean size) in rev-vdW-DF2, 0.49 (43%) in r²SCAN+rVV10, 0.33 (29%) in optB88-vdW and 0.29 (25%) in RPBE. In rev-vdW-DF2, all of them were too strong. RPBE's error is mostly that of NH₃ and two alkanes, which it binds too weakly or not at all. In rev-vdW-DF2, 7 differences between them of over 0.2 eV (0.61 on average) were 25% off, and 100% had the right sign. So rev-vdW-DF2 missed our pass mark (0.2 eV and 25%, with differences under 50% off and 85% right in sign). Trends between faces are barely tested. No measured case had a halogen, a precursor or a large ligand, or was on Mo or a compound.", "That check is of clean faces. Among spectators only two values were checked, water's binding among O on Ru and CO's barrier to burning among O on Rh (with 0.44 of a layer, against the measured 0.5), and the mean absolute error was 0.18 eV (20% of the mean size) in rev-vdW-DF2, 0.33 (37%) in r²SCAN+rVV10, 0.18 (21%) in optB88-vdW and 0.27 (30%) in RPBE. These are too few for a pass.", "A lower arrangement may exist. A fragment that is no step's reactant has seldom had such a start.", "Of 161 random states and tops on covered faces, a search twice as long from another seed found one lower by over 0.1 eV for 29 (18%), by 1.12 eV at most, and only a higher one for 25. It found one for 1 of the 2 that had none.", "In 14 random cases with no spin in the narrower cells, VASP's r²SCAN+rVV10 gave the saddles' heights over their two ends within 0.008 eV of this program's on average (1.0% of their mean size), and 0.04 eV at worst."], "search": "The learned potential PET-MAD relaxed 70 starts, and then 32 changes to the lowest. Some were set aside, as a spectator broke up (7 starts). Another learned potential relaxed the lowest again. DFT relaxed 4 of the proposed structures.", "reaction": "0.5 H2(g) → H*", "its_energy_eV": {"covered": {"rev-vdW-DF2": -0.36, "r²SCAN+rVV10": -0.43, "optB88-vdW": -0.37, "RPBE": -0.23, "range": "0.20 eV, 58% of their mean size (0.07 eV without RPBE)", "signs": "agree"}, "clean": {"rev-vdW-DF2": -0.43, "r²SCAN+rVV10": -0.51, "optB88-vdW": -0.43, "RPBE": -0.3}}, "rise_from_the_clean_face_eV": {"rev-vdW-DF2": 0.07, "r²SCAN+rVV10": 0.07, "optB88-vdW": 0.06, "RPBE": 0.07, "range": "0.01 eV, of values near zero (0.01 eV without RPBE)", "signs": "agree"}, "in_rev-vdW-DF2": {"bonded": "H to 1 Al and 1 Sc", "bonded_on_the_clean_face": "H to 2 Al and 1 Sc", "bonds_to_the_slab_Å": {"H1–Al(s)": [1.88], "H1–Sc(s)": [2.02]}, "bader_charge_e": -0.81, "work_function_eV": {"the_layer_alone": 2.73, "with_it": 2.73}, "wavenumbers_cm-1": "374 860 1072", "to_the_nearest_spectators_Å": ["H1–N(l) 2.95", "H1–C(l) 3.19", "H1–H(l) 5.32"], "structure_Å": "H1 0.00 0.00 0.81; Sc(s) -0.34 1.68 -0.26; Al(s) -0.92 -1.21 -0.29; N(l) 2.60 -1.32 1.23; C(l) -0.76 2.82 2.09; H(l) -1.17 -5.05 2.01"}, "notes": ["Some of the clean face's values are from a cell of another width."], "run_times": ["a search for a fragment's layers with the learned potential PET-MAD (247 atoms): 7,625 s on 16 vCPUs (AMD EPYC).", "anneals by molecular dynamics, and relaxations with a learned potential, and not DFT (187 atoms): 129 s on one shared H100.", "relaxations with a learned potential, and not DFT, 2 runs (187 to 188 atoms): 2 s each on one shared H100.", "rev-vdW-DF2 relaxation of a slab in our DFT code, 9 runs (187 to 188 atoms): 306 to 1,093 s each on 16 vCPUs (AMD EPYC, Intel Xeon).", "rev-vdW-DF2 single point on a slab in our DFT code, with a search for lower electronic states, 5 runs (187 to 188 atoms): 49 to 668 s each on 16 vCPUs (AMD EPYC, Intel Xeon).", "a search for a fragment's poses with the learned potential PET-MAD (113 atoms): 103 s on 16 vCPUs (Intel Xeon).", "a search for a fragment's poses among spectators with the learned potential PET-MAD (188 atoms): 680 s on 16 vCPUs (AMD EPYC).", "r²SCAN+rVV10 single point on a slab in our DFT code, with a search for lower electronic states, 2 runs (187 to 188 atoms): 103 to 136 s each on 16 vCPUs (AMD EPYC).", "optB88-vdW single point on a slab in our DFT code, with a search for lower electronic states, 2 runs (187 to 188 atoms): 42 to 100 s each on 16 vCPUs (AMD EPYC).", "RPBE single point on a slab in our DFT code, with a search for lower electronic states, 2 runs (187 to 188 atoms): 37 to 47 s each on 16 vCPUs (AMD EPYC, Intel Xeon).", "rev-vdW-DF2 force constants of an adsorbate by finite differences in our DFT code (188 atoms): 134 s on 16 vCPUs (AMD EPYC)."]}